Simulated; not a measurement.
{"formula": "MnCo2Al3", "space_group": "P4/mmm", "property": "surface energy and work function", "of": {"face": "(1 0 3)", "termination": "MnCo2Al3, with MnCo2Al3 at 2.05 Å beneath it as cut"}, "method": {"name": "r²SCAN on a slab", "program": "dft", "known_error": "In our r²SCAN tests on four faces of Fe and Ni, work functions were 0.25 to 1.0 eV too low, and Fe's mean surface energy matched measurement; other magnets' are untested."}, "notes": ["The slab was started in the crystal's magnetic order, and no other was tried at the face.", "The surface stress is rough: in our test on one face of a metal, it went from 0.8 to 1.9 N/m with the mesh and the thickness.", "The moments are sizes, for each element's outermost atoms, however deep those lie. Each is within a sphere whose radius is about 0.4 of its atom's shortest bond, so a change in that bond at the face changes the value by that alone.", "The slab is bare and stoichiometric. A learned potential (PET-OMat) chose its cut and starting positions, from which r²SCAN relaxed it. A reconstruction may have been missed, and no other thickness was tried.", "The remaining notes are on the crystal's structure and ground state.", "r²SCAN puts the magnetic metals Cr, Fe and Co too low in energy beside many of their compounds, so one that has been made can seem unstable, most of all where that element is among its competing phases.", "r²SCAN can give a metal moments that are too large, or that the real one lacks, and can choose the wrong order."], "structure": {"cell": {"a": 2.865, "c": 8.795}, "sites": [["Mn", "1a", 0, 0, 0], ["Co", "2g", 0, 0, 0.3399], ["Al", "1d", 0.5, 0.5, 0.5], ["Al", "2h", 0.5, 0.5, 0.1857]], "relaxed_in": "r²SCAN", "starting_structure": "a calculated one from the Alexandria database", "slab": {"atoms": 72, "thickness_A": 12.3, "surface_cell": {"a": 2.87, "b": 24.6, "gamma": 90.0}}}, "values": {"surface_energy_J_per_m2": 2.08, "work_function_eV": 4.71, "tensile_surface_stress_averaged_over_directions_N_per_m": 1.3, "outer_atoms_move_out_from_slab_middle_A": {"Al": {"least": 0.01, "greatest": 0.23}, "Co": -0.05, "Mn": 0.1}, "moment_within_spheres_of_topmost_atoms_μB": {"Co": 1.04, "Mn": 3.73}, "their_moment_within_spheres_in_the_crystal_μB": {"Co": 0.69, "Mn": 2.78}}, "ground_state": {"method": "r²SCAN", "program": "dft", "energy_above_hull_meV_per_atom": 15, "magnetic_order": "antiferromagnetic"}, "notes_on_the_results": {"notes": ["The cut breaks 22.7 Co–Al (2.44 to 2.47 Å), 14.2 Al–Al (2.76 to 2.87 Å), 11.4 Mn–Al (2.60 Å), 8.5 Co–Co (2.82 to 2.87 Å), 5.7 Mn–Co (2.99 Å) and 2.8 Mn–Mn (2.87 Å) bonds per nm², for the two new faces together."]}, "run_times": {"this_property": ["The learned potential PET-OMat, first guess at the structure, which DFT may not use (12 atoms): 10 s on 4 vCPUs (AMD EPYC).", "The learned potential PET-OMat, screening and relaxations of candidate slabs, 4 runs: from 25 s (at most 96 atoms, 1 face) to 1.7 min (at most 144 atoms, 3 faces) on 16 vCPUs, summing to 4.5 min.", "r²SCAN relaxation in a fixed cell, 5 runs (spin-polarised, cell with vacuum): from 34 s (12 atoms, 169 k-points, 4 steps) to 7.1 min (48 atoms, 39 k-points, 5 steps) on 16 vCPUs (Intel Xeon), summing to 16 min.", "r²SCAN single point, 8 runs (spin-polarised): from 27 s (12 atoms, 1,444 k-points) to 7.2 min (48 atoms, 76 k-points, cell with vacuum) on 16 vCPUs, summing to 24 min.", "Together these used 12 vCPU-hours.", "These runs were for 5 cuts of its faces together."]}}